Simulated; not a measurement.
{"formula": "MgZnTe2", "space_group": "R3m", "property": "Raman spectrum", "method": {"name": "harmonic modes at Γ, from force constants by displacements in r²SCAN+rVV10, and Born charges and Raman tensors by perturbation theory in r²SCAN, with Placzek's formula for a powder's areas at 532 nm and 300 K, off resonance", "program": "The DFT code, with our own scripts for the modes, their symmetries and their areas", "known_error": "In our tests on 40 insulators, half of 110 measured Raman lines were met within 1.4%, and nine in ten within 7%; the line of largest area was the one that is measured strongest in 8 of 10 crystals (whose spectra we took from memory), and no efficiency was set against a measured one."}, "notes": ["Strongest means of largest area. Widths aren't calculated, and a narrow line may stand taller.", "Only a few kinds of bond are examined in naming a mode's motion, so it may also stretch others.", "Stability away from Γ wasn't calculated.", "The values leave out spin–orbit coupling.", "The remaining notes are on the crystal's structure and ground state.", "The gap in r²SCAN+rVV10 is typically 20 to 30% too narrow, by our tests.", "With spin–orbit coupling a gap in r²SCAN+rVV10 is usually too narrow, so it needn't be nearer the real one than the gap without."], "caution": "Some of these results are doubtful; see the notes after them.", "values": {"lines_allowed_by_symmetry": 6, "strongest_line_cm-1": 175, "strongest_line_percent_of_area": 25, "strongest_line_efficiency_1e-9_per_cm_per_sr": 24, "total_efficiency_1e-9_per_cm_per_sr": 93, "lines": [{"frequency_cm-1": 40, "symmetry": "E", "area_percent_of_strongest": null, "kinetic_energy_and_motion": "Te 74%, Zn 17%"}, {"frequency_cm-1": 130, "symmetry": "A1", "area_percent_of_strongest": 83, "kinetic_energy_and_motion": "Te 92%"}, {"frequency_cm-1": 160, "symmetry": "E", "area_percent_of_strongest": 37, "kinetic_energy_and_motion": "Zn 64%, Te 36%; stretches Zn–Te"}, {"frequency_cm-1": 175, "symmetry": "A1", "area_percent_of_strongest": 100, "kinetic_energy_and_motion": "Zn 73%, Te 27%; stretches Zn–Te"}, {"frequency_cm-1": 260, "symmetry": "E", "area_percent_of_strongest": 92, "kinetic_energy_and_motion": "Mg 84%, Te 16%; stretches Mg–Te"}, {"frequency_cm-1": 270, "symmetry": "A1", "area_percent_of_strongest": 82, "kinetic_energy_and_motion": "Mg 92%; stretches Mg–Te"}], "optical_modes_by_where_symmetry_allows_them": {"Raman and infrared": "3A1 + 3E"}, "mean_electronic_permittivity": 6.33}, "structure": {"cell": {"a": 4.413, "c": 21.85}, "sites": [["Mg", "3a", 0, 0, 0], ["Zn", "3a", 0, 0, 0.4994], ["Te", "3a", 0, 0, 0.1277], ["Te", "3a", 0, 0, 0.6202]], "relaxed_in": "r²SCAN+rVV10", "starting_structure": "a calculated one from the Alexandria database"}, "ground_state": {"method": "r²SCAN+rVV10", "program": "dft", "energy_above_hull_meV_per_atom": 24, "magnetic_order": "none"}, "notes_on_the_results": {"notes": ["Its lines under 50 cm⁻¹ aren't counted among the strongest, in the shares or in the efficiencies. They lie close to the laser's own line, and their areas go nearly as the inverse square of an unsure frequency. As calculated, and in percent of the strongest line above 50 cm⁻¹, the area is 481 at 40 cm⁻¹.", "The line at 260 cm⁻¹ is 92% as strong as the strongest, so a small error could make them change places.", "In the vibration at 175 cm⁻¹, with the largest move of an atom taken as 0.1 Å, the first-order changes of length include −0.03 to +0.14 Å for Zn–Te (2.64 to 2.68 Å long, and changing most at 2.64) and −0.02 to +0.01 Å for Mg–Te (2.74 to 2.79 Å long).", "For the three strongest lines above 50 cm⁻¹, the sites with at least 15% of the kinetic energy are: Zn (73%) and Te2 (26%) in the A1 line at 175 cm⁻¹; Mg (84%) and Te2 (16%) in the E line at 260 cm⁻¹; Te1 (56%) and Te2 (35%) in the A1 line at 130 cm⁻¹. An element's sites are numbered in the structure's order.", "With a least direct gap of only 1.88 eV in r²SCAN+rVV10, the Raman strengths are rough, and in our test a gap of 1.2 eV gave ZnO the wrong strongest line. They grow fast as a gap narrows, so any error in the gap shows in them, and a laser of 2.33 eV that is near the real gap, or above it, gives other strengths, by resonance.", "Polar modes are given at their transverse frequencies, with only the Raman area that is scattered within about 15 cm⁻¹ of those. Their longitudinal and oblique waves scatter at other frequencies, up to 296 cm⁻¹, and are left out of the lines, the total and the shares.", "The remaining notes are on the crystal's structure and ground state.", "Another structure of this formula, one from Alexandria in space group I-42d, lies 9 meV per atom below the crystal."]}, "run_times": {"this_property": ["r²SCAN+rVV10 finite-difference Γ-point phonons with their ground state (4 atoms, 108 k-points): 39 s on 4 vCPUs (AMD EPYC).", "r²SCAN DFPT permittivity and Born charges with their ground state (4 atoms, 108 k-points, 500-point k-mesh for the density and further k-points of its own for the field's response): 87 s on 4 vCPUs (AMD EPYC).", "r²SCAN DFPT Raman tensors and χ⁽²⁾ with their ground state (4 atoms, 5×5×5 k-mesh, 11×11×11 k-mesh for the density and further k-points of its own for the field's response): 2.0 min on 16 vCPUs (AMD EPYC).", "Together these used 40 vCPU-minutes."]}}